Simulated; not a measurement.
{"guest": "Pt", "face": "Pd(100)", "about": "Pt in place of Pd, from the face inwards. That bears on whether it gathers at the face of a growing film of Pd, or is buried in it.", "method": "Plane-wave PAW DFT in VASP 6.6.1, with its usual datasets at 450 eV. rev-vdW-DF2 made the structures, from the proposals of the learned potential PET-MAD. RPBE, BEEF-vdW and r²SCAN+rVV10 are single points on those, with all lengths scaled to each one's own lattice. The face is an ideal one, in a small cell with no other defect, and energies are electronic unless they say otherwise. The slab is Pd48, 9.7 Å thick with its lowest 16 atoms held, in a cell of 0.61 nm² by 23.3 Å. Its k-mesh is 3×3 for structures and 5×5 for energies, which are extrapolated from a Gaussian smearing of 0.2 eV, and have a dipole correction. The slab's runs have no spin, and each state was tested for a magnet from one start in rev-vdW-DF2. Against rev-vdW-DF2's, lengths are +1.8% in RPBE, +1.8% in BEEF-vdW, -0.3% in r²SCAN+rVV10. The guest is counted from solid Pt, and the atom that it replaces from solid Pd.", "search": "One Pd atom was replaced in each of 3 of its planes. At each site, PET-MAD relaxed 32 starts up to 1.5 Å off the site, and DFT the lowest one or two that stayed within 2.4 Å of it and left the other atoms on theirs. Any structure in which whole planes of the film had slid was set aside, even if lower, since these values are for the unfaulted film. The guest may be lower between the atoms, on top of the face, or where a neighbour has filled the site, none of which is sought here, and nor is any barrier.", "known_errors": ["Our check against measurements, mostly quoted ones, had only lone atoms in pure metals, with no halogen and only two on a lattice site. It added the interstitials' zero-point energies. For the deepest H's energy against the enthalpy of solution in the bulk, in 14 cases (H), rev-vdW-DF2 was off by a mean 0.11 eV (24% of their mean size), and by 21% in the changes between them, which met our mark. The first figure is 42% in RPBE, 52% in BEEF-vdW and 23% in r²SCAN+rVV10. For the face's state against the deepest, beside the enthalpy of segregation, in 15 cases (C, S, Si and H), rev-vdW-DF2 was off by a mean 0.29 eV (23% of their mean size), and by 56% in the changes between them, which missed our mark. The first figure is 25% in RPBE, 25% in BEEF-vdW and 30% in r²SCAN+rVV10. Those on a lattice site were off by 0.70 eV (50%) and 0.75 eV (79%), against measurements that we had marked beforehand as weak.", "In random samples, the differences between a case's states and tops moved by a mean 0.01 eV (1% of their mean size) and at most 0.10 eV, in 174 cases, with two more k-points each way in rev-vdW-DF2. Lone atoms' formation energies then moved by a mean 0.01 eV (1% of their mean size) and at most 0.14 eV, in 171 cases. The Bader charges' grid wasn't tested.", "Our DFT code, a second code with its own datasets, differed on the energies between states and tops by a mean 0.02 eV (1% of their mean size) and at most 0.14 eV, in 122 cases, and in r²SCAN+rVV10 by a mean 0.02 eV (1% of their mean size) and at most 0.15 eV, in 122 cases. It didn't repeat the formation energies.", "On lattice sites, a larger slab moved those differences in rev-vdW-DF2 by a mean 0.11 eV (13% of their mean size) and at most 0.53 eV, in 18 cases, and the formation energies by a mean 0.09 eV (5% of their mean size) and at most 0.59 eV, in 20 cases.", "Between the atoms, a larger slab moved those differences in rev-vdW-DF2 by a mean 0.08 eV (4% of their mean size) and at most 0.37 eV, in 9 cases, and the formation energies by a mean 0.05 eV (4% of their mean size) and at most 0.20 eV, in 9 cases.", "With three times the starts, on the same potential, 1 of 119 states and 1 of 15 tops were new or over 0.05 eV lower."], "sites": [{"site_under_the_outermost_atoms_Å": 0.0, "the_guest_lies": "in the site", "formation_energy_eV": {"rev-vdW-DF2": 0.1, "RPBE": 0.1, "BEEF-vdW": 0.13, "r²SCAN+rVV10": 0.07, "range": "0.06 eV, of values near zero", "signs": "agree"}, "energy_over_that_at_3.9_Å_eV": {"rev-vdW-DF2": 0.2, "RPBE": 0.19, "BEEF-vdW": 0.2, "r²SCAN+rVV10": 0.19, "range": "0.01 eV, 5% of their mean size", "signs": "agree"}, "in_rev-vdW-DF2": {"move_off_the_site_Å": 0.07, "height_over_the_clean_face's_outermost_atoms_Å": -0.07, "nearest_neighbours_Å": {"Pd": [2.71, 2.71, 2.71, 2.71, 2.72, 2.72, 2.73, 2.73]}, "bader_charge_e": -0.19, "largest_move_of_a_film_atom_Å": 0.05, "it_and_its_neighbours_Å": "Pt 0.00 0.00 -0.07; Pd -1.97 0.00 -1.94; Pd 0.00 -1.97 -1.94; Pd 0.00 1.97 -1.94; Pd 1.97 0.00 -1.94; Pd -1.92 1.93 0.03; Pd -1.92 -1.93 0.03; Pd 1.93 -1.93 0.03; Pd 1.93 1.93 0.03"}}, {"site_under_the_outermost_atoms_Å": 1.9, "the_guest_lies": "in the site", "formation_energy_eV": {"rev-vdW-DF2": -0.08, "RPBE": -0.07, "BEEF-vdW": -0.05, "r²SCAN+rVV10": -0.09, "range": "0.04 eV, of values near zero", "signs": "agree"}, "energy_over_that_at_3.9_Å_eV": {"rev-vdW-DF2": 0.02, "RPBE": 0.02, "BEEF-vdW": 0.02, "r²SCAN+rVV10": 0.02, "range": "0.00 eV, of values near zero", "signs": "too near zero to tell"}, "in_rev-vdW-DF2": {"move_off_the_site_Å": 0.01, "height_over_the_clean_face's_outermost_atoms_Å": -1.92, "nearest_neighbours_Å": {"Pd": [2.75, 2.75, 2.75, 2.75, 2.76, 2.76, 2.76, 2.76, 2.77, 2.77, 2.77, 2.77]}, "bader_charge_e": -0.12, "largest_move_of_a_film_atom_Å": 0.01, "it_and_its_neighbours_Å": "Pt 0.00 0.00 -1.92; Pd 0.00 1.95 0.01; Pd -1.95 0.00 0.01; Pd 1.95 0.00 0.01; Pd 0.00 -1.95 0.01; Pd -1.95 0.00 -3.87; Pd 0.00 -1.95 -3.87; Pd 0.00 1.95 -3.87; Pd 1.95 0.00 -3.87; Pd 1.96 1.96 -1.93; Pd -1.96 1.96 -1.93; Pd 1.96 -1.96 -1.93; Pd -1.96 -1.96 -1.93"}}, {"site_under_the_outermost_atoms_Å": 3.9, "the_guest_lies": "in the site", "formation_energy_eV": {"rev-vdW-DF2": -0.1, "RPBE": -0.08, "BEEF-vdW": -0.07, "r²SCAN+rVV10": -0.12, "range": "0.05 eV, of values near zero", "signs": "agree"}, "in_rev-vdW-DF2": {"move_off_the_site_Å": 0.01, "height_over_the_clean_face's_outermost_atoms_Å": -3.87, "nearest_neighbours_Å": {"Pd": [2.76, 2.76, 2.76, 2.76, 2.76, 2.76, 2.76, 2.76, 2.77, 2.77, 2.77, 2.77]}, "bader_charge_e": -0.15, "largest_move_of_a_film_atom_Å": 0.02, "it_and_its_neighbours_Å": "Pt 0.00 0.00 -3.87; Pd 0.00 1.95 -1.93; Pd 0.00 -1.95 -1.93; Pd 1.95 0.00 -1.92; Pd -1.95 0.00 -1.92; Pd -1.95 -1.95 -3.88; Pd -1.95 1.95 -3.88; Pd 1.95 1.95 -3.88; Pd 1.95 -1.95 -3.88; Pd -1.95 0.00 -5.83; Pd 1.95 0.00 -5.83; Pd 0.00 1.95 -5.83; Pd 0.00 -1.95 -5.83"}}], "run_times": ["rev-vdW-DF2 single points on a crystal at several volumes in VASP, 2 runs (1 atoms): 353 to 374 s each on 16 vCPUs (AMD EPYC, Intel Xeon).", "RPBE single points on a crystal at several volumes in VASP, 2 runs (1 atoms): 21 to 25 s each on 16 vCPUs (AMD EPYC).", "BEEF-vdW single points on a crystal at several volumes in VASP, 2 runs (1 atoms): 225 to 467 s each on 16 vCPUs (AMD EPYC, Intel Xeon).", "r²SCAN+rVV10 single points on a crystal at several volumes in VASP, 2 runs (1 atoms): 84 to 132 s each on 16 vCPUs (AMD EPYC).", "a search with the learned potential PET-MAD, 4 runs (48 atoms): 38 to 53 s each on 16 vCPUs (AMD EPYC, Intel Xeon).", "rev-vdW-DF2 relaxation of a slab in VASP, with the learned potential PET-MAD choosing the steps, 5 runs (48 atoms): 482 to 585 s each on 16 vCPUs (AMD EPYC, Intel Xeon).", "rev-vdW-DF2 single point on a slab in VASP, with Bader's charges by critic2, 4 runs (48 atoms): 528 to 722 s each on 16 vCPUs (AMD EPYC, Intel Xeon).", "RPBE, BEEF-vdW and r²SCAN+rVV10 single points on a slab in VASP, 4 runs (48 atoms): 1,861 to 4,815 s each on 16 vCPUs (AMD EPYC).", "rev-vdW-DF2 test for spin in VASP, 4 runs (48 atoms): 770 to 1,107 s each on 16 vCPUs (AMD EPYC, Intel Xeon)."]}